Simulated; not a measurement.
{"formula": "Sr3Ga2N4", "space_group": "C2/c", "property": "refractive index and optical absorption", "method": {"name": "r²SCAN by independent particles, moved to HSE06's gap, without excitons, local fields, phonons or spin–orbit coupling", "program": "dft", "known_error": "In our tests on 54 crystals with direct gaps over 1.2 eV, it missed the refractive index measured below the gap by 3% on average, while Abbe numbers were about a quarter too high, and absorption near the edge was often only half the measured."}, "notes": ["The onsets share the error of HSE06's gap. In our tests on 150 semiconductors to which it gave 1 to 4 eV, HSE06 missed the measured gap by 0.3 eV on average, and was up to about 1 eV too narrow in ionic ones.", "The remaining notes are on the crystal's structure and ground state.", "The gap in r²SCAN is typically 20 to 30% too narrow, by our tests."], "structure": {"cell": {"a": 11.239, "b": 8.712, "c": 5.76, "beta": 92.54}, "sites": [["Sr", "4e", 0, 0.1023, 0.25], ["Sr", "8f", 0.121, 0.3637, 0.5571], ["Ga", "8f", 0.2055, 0.1184, 0.9175], ["N", "8f", 0.1245, 0.3171, 0.0195], ["N", "8f", 0.1652, 0.073, 0.5866]], "relaxed_in": "r²SCAN", "starting_structure": "a calculated one from the Alexandria database"}, "values": {"refractive_index_at_long_wavelengths": 2.34, "electronic_permittivity": 5.48, "refractive_index_at_589_nm": 2.47, "refractive_index_at_589_nm_by_polarisation": {"at 35° from a": 2.45, "at 32° from c": 2.45, "along b": 2.51}, "birefringence_at_long_wavelengths": 0.065, "birefringence_at_589_nm": 0.07, "abbe_number": null, "onset_of_direct_absorption_at_1_per_μm_eV": 2.85, "onset_above_band_gap_eV": 0.11, "onset_of_direct_absorption_at_10_per_μm_eV": 3.69, "direct_absorption_at_589_nm_per_μm": 0, "efficiency_of_an_ideal_solar_cell_0.5_μm_thick_by_direct_absorption_percent": 6.4}, "ground_state": {"method": "r²SCAN", "program": "dft", "energy_above_hull_meV_per_atom": 12, "magnetic_order": "none"}, "notes_on_the_results": {"notes": ["Every transition is moved up by 0.59 eV, which makes the least direct gap 2.74 eV, as in HSE06. That is also its band gap.", "The transition across r²SCAN's least direct gap, at Γ, is allowed: its Kane energy 2|p|²/m is 2.38 eV, as a mean over polarisations.", "Some polarisation reaches 1 per μm at 2.76 eV, and at 3.06 eV all of them do, a spread of 0.30 eV. The first polarisation lies at 13° from c and the last at 21° from a, 85° apart.", "Up to 10 eV, the mean ε₂, smoothed by 0.1 eV, has peaks of 6.5 at 6.0 eV and 4.9 at 9.1 eV.", "The mean index rises by 0.1214 from 656 to 486 nm, for an Abbe number of 12.1, which doesn't count, since the crystal absorbs at or near those wavelengths.", "Sunlight (AM1.5G) offers 3.6 mA/cm² above the band gap of 2.74 eV, of which a film 500 nm thick on a mirror, with no reflection at its front, absorbs 2.8. With only the radiative loss of a perfect absorber with that gap, a film's efficiency would be 6.4%.", "The remaining notes are on the crystal's structure and ground state.", "The crystal lies 12 meV per atom above another structure of this formula, one from the Materials Project in space group Pnna."]}, "run_times": {"this_property": ["HSE06 single point with band energies (18 atoms, 36 k-points, bands at 3 k-points): 25 s on 16 vCPUs (AMD EPYC).", "r²SCAN single point with independent-particle optics (18 atoms, 72 k-points, 36-point k-mesh for the optics, 165 bands, k·p interpolation between the k-points): 87 s on 4 vCPUs (AMD EPYC).", "r²SCAN single point with independent-particle optics (18 atoms, 72 k-points, 1 k-point for the optics, 57 empty bands): 25 s on 4 vCPUs (AMD EPYC).", "Together these used 14 vCPU-minutes."]}}